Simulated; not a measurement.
{"formula": "MgTi2VO6", "space_group": "R3", "property": "effective masses", "method": {"name": "r²SCAN+U without spin–orbit coupling or phonons, as the bare bands' conductivity masses, averaged over each edge's carriers at 300 K", "program": "The DFT code and BoltzTraP2 26.3.1"}, "notes": ["A carrier's mass is the harmonic mean over directions.", "The distance to the next band is the least at one k-point, among the states within 0.1 eV of the edge.", "The moments are held in their order, which a real crystal may have lost at 300 K. Another order, even of nearly the same energy, can halve or double a heavy mass.", "Values are capped at 50 mₑ. A heavier mass is only rough, and the interpolation's noise can make it far too light.", "These masses can depend strongly on the U, and with the same U two codes differed by a quarter in one of our tests. Real carriers in such a crystal may hop as small polarons, which are left out.", "The remaining notes are on the crystal's structure and ground state.", "In our tests on oxides, the gap in r²SCAN with a U missed measured ones by 0.5 eV on average, and was about as often too wide as too narrow.", "r²SCAN+U can choose the wrong magnetic order, or give one to a crystal that really has none."], "caution": "Some of these results are doubtful; see the notes after them.", "values": {"electron_mass_mₑ": 4.4, "electron_masses_by_direction_mₑ": {"in the ab plane": 3.6, "along c": 8.3}, "electron_density_of_states_mass_mₑ": 9.3, "effective_density_of_conduction_states_at_300_K_per_cm3": 7.1e+20, "distance_to_the_next_conduction_band_of_its_spin_eV": 0.0, "hole_mass_mₑ": 12, "hole_masses_by_direction_mₑ": {"in the ab plane": 8.3, "along c": "over 50"}, "hole_density_of_states_mass_mₑ": 15, "effective_density_of_valence_states_at_300_K_per_cm3": 1.5e+21, "distance_to_the_next_valence_band_of_its_spin_eV": 0.1}, "structure": {"cell": {"a": 5.081, "c": 13.844}, "sites": [["Mg", "3a", 0, 0, 0], ["Ti", "3a", 0, 0, 0.2099], ["Ti", "3a", 0, 0, 0.712], ["V", "3a", 0, 0, 0.5062], ["O", "9b", 0.0368, 0.3459, 0.2734], ["O", "9b", 0.0428, 0.6947, 0.7727]], "relaxed_in": "r²SCAN+U (U = 1.4 eV on Ti and 1 eV on V)", "starting_structure": "a calculated one from the Alexandria database"}, "ground_state": {"method": "r²SCAN+U", "program": "dft", "energy_above_hull_meV_per_atom": 21, "magnetic_order": "antiferromagnetic"}, "notes_on_the_results": {"notes": ["Holes: 8.31 mₑ in the ab plane and 180 along c, with a harmonic mean of 12.2. Their density-of-states mass, with all bands and valleys, is 15.0 mₑ. At the edge's own wavevector, the next band of its spin lies 0.18 eV lower. Among the states within 0.1 eV of the edge, that vertical distance falls to about 0.10 eV.", "The magnetic cell is twice as large as the crystal's primitive cell. That folds the bands, so the next band can be the same one, brought from another wavevector."], "on_the_method": {"known_error": "We have no test on magnets or on bands as narrow as its electrons' and holes', whose masses depend strongly on the functional and the U, and whose real carriers often hop as small polarons."}}, "run_times": {"this_property": ["r²SCAN+U single point with band energies, 6 runs (20 atoms, 256 k-points, spin-polarised): from 15 s (bands at 2 k-points) to 90 s (bands at 320 k-points) on 16 vCPUs (AMD EPYC), summing to 5.4 min.", "BoltzTraP2, band interpolation and Boltzmann transport (20 atoms, 16 bands, 343 irreducible k-points): 14 s on 4 vCPUs (AMD EPYC).", "Together these used 87 vCPU-minutes."]}}